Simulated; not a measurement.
{"formula": "Zr4C2P", "space_group": "Cmcm", "property": "relaxed structure and formation energy", "method": {"name": "r²SCAN", "program": "dft", "known_error": "On alloys and other crystals with few anions or none in our tests, it missed measured formation enthalpies by 0.05 eV per atom and volumes by 1.5% on average. Its competing phases and elements may have used any of our builds. Put on one zero, their energies agreed within 0.13 meV per atom in nine of ten, but about one magnetic run in fifty ended in another state."}, "notes": ["A learned potential took the relaxation's first steps, and DFT finished it. No distortion of lower symmetry was looked for, except any that an order of spins or orbitals brings, so the crystal may be unstable against one.", "The hull is built from a list of measured and predicted phases of these elements, in the same method. Most of those were relaxed by a learned potential and then loosely by DFT, which in a few left the potential's cell as it was.", "In our tests the cohesive energies of 22 transition metals missed by 0.4 eV per atom on average, and a compound carries its elements' errors in proportion.", "The states at the Fermi level are averaged over about 0.1 eV.", "A label such as Zr1 counts that element's sites, in the structure's order.", "The formation energy is relative to ω-Zr (lower in r²SCAN than its usual form), graphite and black P (measured enthalpies usually start from red P or else from white P, which lies higher).", "Our list of phases has no other structure of this formula, so none was compared."], "structure": {"cell": {"a": 3.444, "b": 11.117, "c": 11.573}, "sites": [["Zr", "4a", 0, 0, 0], ["Zr", "4c", 0, 0.4337, 0.25], ["Zr", "8f", 0, 0.2667, 0.61], ["C", "8f", 0, 0.3635, 0.0631], ["P", "4c", 0, 0.1068, 0.25]], "relaxed_in": "r²SCAN", "before_relaxation": {"source": "a calculated one from the Alexandria database", "space_group": "Cmcm", "cell": {"a": 3.45, "b": 11.143, "c": 11.609}, "sites": [["Zr", "4a", 0, 0, 0], ["Zr", "4c", 0, 0.4341, 0.25], ["Zr", "8f", 0, 0.2668, 0.6104], ["C", "8f", 0, 0.3635, 0.063], ["P", "4c", 0, 0.1071, 0.25]]}}, "values": {"formation_energy_eV_per_atom": -1.098, "energy_above_hull_meV_per_atom": 28, "cohesive_energy_eV_per_atom": 7.01, "band_gap_eV": 0.0, "states_at_fermi_level_per_eV_per_atom": 0.3, "unenhanced_sommerfeld_coefficient_mJ_per_K2_per_mol_of_atoms": 0.71, "density_g_per_cm3": 6.29, "volume_Å3_per_atom": 15.82, "magnetic_order": "none", "dimensions_of_bonding": 3, "is_polar": false, "nearest_neighbours_Å": {"Zr–C": 2.27, "Zr–P": 2.58}, "neighbours": {"Zr1": "4 C at 2.41 Å, 2 P at 3.13 Å and 12 Zr at 3.23 to 3.45 Å [ZrC₄P₂ octahedron]", "Zr2": "2 C at 2.30 Å (140° apart), 2 P at 2.58 Å and 12 Zr at 3.25 to 3.70 Å", "Zr3": "3 C (1 at 2.27 and 2 at 2.31 Å), 2 P at 2.75 Å and 11 Zr at 3.10 to 3.70 Å", "C": "6 Zr at 2.27 to 2.41 Å", "P": "8 Zr (2 at 2.58, 4 at 2.75 and 2 at 3.13 Å)"}, "lowest_mixture_of_other_formulas": [{"formula": "Zr3CP", "space_group": "Cmcm", "share_of_atoms": 0.714, "formation_energy_eV_per_atom": -1.175, "structure_is_from": "Alexandria"}, {"formula": "ZrC", "space_group": "Fm-3m", "share_of_atoms": 0.286, "formation_energy_eV_per_atom": -1.003, "structure_is_from": "the Materials Project"}], "energy_above_that_mixture_meV_per_atom": 28}, "notes_on_the_results": {"notes": ["Through its 4 C and 2 P, Zr1 shares edges with 12 Zr, and corners with 10 Zr (Zr–C/P–Zr 135 to 176°). Through its 2 C and 2 P, Zr2 shares edges with 6 Zr, and corners with 12 Zr (Zr–C/P–Zr 84 to 172°). Through its 3 C and 2 P, Zr3 shares edges with 9 Zr, and corners with 11 Zr (Zr–C/P–Zr 90 to 176°).", "No lower state came from starting with parallel spins."]}, "run_times": {"relaxation_and_ground_state": ["The learned potential PET-MAD, first guess at the structure, which DFT may not use (14 atoms): 12 s on 4 vCPUs (AMD EPYC).", "r²SCAN single point, 2 runs (14 atoms): 12 s (180 k-points, light settings) and 17 s (48 k-points, spin-polarised) on 4 vCPUs (AMD EPYC).", "r²SCAN single point, 3 runs (14 atoms): from 8 s (180 k-points, spin-polarised, light settings) to 12 s (450 k-points) on 16 vCPUs (AMD EPYC), summing to 29 s.", "r²SCAN relaxation (14 atoms, 192 k-points, 6 steps): 15 s on 16 vCPUs (AMD EPYC).", "r²SCAN single point with band energies (14 atoms, 192 k-points, bands at 206 k-points): 16 s on 16 vCPUs (AMD EPYC).", "Together these used 19 vCPU-minutes."]}}